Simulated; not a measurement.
{"title": "On bare amorphous HfO₂, one Hf atom takes 3 Me₂amd", "sort": "removal by an acid", "process": "A model of a step in thermal atomic layer etching. Materials and reagents are varied systematically, so this pair needn't be a known or workable etch.", "surface": "bare amorphous HfO₂. The reacting atom is one of the top Hf atoms, chosen for its low coordination. It starts with 5 O as neighbours.", "notation": "Each energy is that of its equation's right side less the left, so it's negative where energy is released. What isn't in square brackets is a gas. Me₂amd is N,N'-dimethylacetamidinate.", "series": [{"series": "On oxides, a metal atom takes 3 Me₂amd", "what_changes": "the surface", "here": "bare amorphous HfO₂"}, {"series": "On bare amorphous HfO₂, one Hf atom takes 3 of an anionic ligand", "what_changes": "the ligand", "here": "Me₂amd"}, {"series": "On bare amorphous HfO₂, one Hf atom takes one Me₂amd after another", "what_changes": "their number", "here": 3}], "method": {"slab": "The slab was cut from a glass that the learned potential PET-MAD-S 1.6 quenched from the melt, and that r²SCAN+rVV10 relaxed to zero stress. Its lower part is held, and carries three split water molecules. That potential placed the water, and annealed the slab, and r²SCAN+rVV10 then chose among several forms. For this record DFT relaxed all but the 49 held atoms of the slab's 93 (Hf₂₈H₆O₅₉), in a periodic cell of 11.05 by 10.82 Å at 92° (1.19 nm²) that is 30 Å high.", "dft": "Plane-wave PAW DFT in our DFT code, with a cutoff of 570 eV (around which the plane waves fade out), the Γ point alone, Gaussian smearing of 0.02 eV and a dipole correction. Each gas is one molecule in a box, at the same cutoff. Structures were converged on r²SCAN+rVV10's own forces, to 0.03 eV/Å unless a doubt says otherwise, by our optimiser, in which a learned potential only chooses the next point. Each energy is then a single point with a search for lower electronic states, magnetic ones included. The values in HSE06-D3(BJ), rev-vdW-DF2, RPBE and ωB97M-V are such single points on r²SCAN+rVV10's structures, and not those methods' own minima or saddles. RPBE has no dispersion term, so can put a state that dispersion binds, as it does a large adsorbed molecule, far too high.", "search": "Each changed surface was searched with the potential PET-MAD-S 1.6, learned from r²SCAN without spin, with D3(BJ) added, in 480 to 528 relaxations from random starts, short hot dynamics, ligands placed anew, hops of anions and hops of protons. Only forms in which every ligand is whole and bonded to the reacting atom, and no other metal atom has moved by over 1.6 Å, were counted. Those counts include a deeper search, from new starts and with more moves of anions, for the surface with 2 Me₂amd on its Hf atom and 2 H on its O atoms and the surface with 3 Me₂amd on its Hf atom and 3 H on its O atoms. Molecules' shapes and spins were searched with the learned potential OrbMol-v2. DFT relaxed the lowest one or few of each, and its own lowest is given. A lower form may exist."}, "known_errors": ["This sort missed our check against whether acetylacetone etches oxide powders continuously, a little or not at all, which tests only an order. Over 9 cases, the energy of an atom's whole removal from one flat face in r²SCAN+rVV10 put 7 of 20 like pairs (35%) in the measured order, where the mark was 75% and chance gives 50%. So these energies alone don't tell which oxides an acid etches. No other acid was tested. Split afterwards, 4 of 6 pairs of one valence were right, but only 3 of the other 14. The likely reason is that these energies lack the entropy of the gas that is used up, and so favour a metal that takes more ligands.", "A search with twice the effort and another seed led DFT to a form of one of the changed surfaces over 0.1 eV lower in 11 of 46 repeated cases (by up to 1.33 eV). Those repeats were made without any deeper search. On halides, slabs with 1.5 to 2.1 times the atoms changed 12 cases' energies by 0.076 eV on average (2.1% of their mean size), and by at most 0.22. VASP, on the same structures and where it found the same total moments, changed 26 cases' energies by 0.035 eV on average (1.3% of their mean size), and by at most 0.18. A finer k-mesh changed 24 cases' energies by 0.007 eV on average (0.2% of their mean size), and by at most 0.08.", "With two or more ligands on the atom, one search alone can miss a far lower form. ", "Molecules and crystals passed our check of the changes between like cases, against measured or tabulated enthalpies, which include the vibrations that these energies lack. r²SCAN+rVV10's mean errors, with their shares of the enthalpies' mean size, were 0.17 eV (5%) for 19 sublimations of halides, 0.10 eV (9%) for 13 gaseous dimers and adducts, 0.31 eV (33%) for 9 gas reactions that each exchange two to four F for Cl (half of it from InF₃ alone) and 0.33 eV (35%) for 4 reactions that form gaseous acetylacetonates. In the first two groups its values mostly lie above the enthalpies. On r²SCAN+rVV10's structures the four shares were 4, 8, 50 and 52% in HSE06-D3(BJ); 11, 10, 39 and 46% in rev-vdW-DF2; 43, 42, 41 and 53% in RPBE; 4, 5, 35 and 24% in ωB97M-V.", "Energies are electronic ones, extrapolated to no smearing, with no zero-point, thermal or entropy terms and no spin–orbit coupling. They hold for this slab and coverage, and the slab's size wasn't varied for this case.", "These are differences between minima. No barrier was calculated, nor any decomposition of the ligands, and each gas is the one written molecule, though some would condense or form larger ones."], "doubts": ["This is one patch of 1.2 nm² of one glass, whose sites differ from each other and from other patches'.", "Some of these results are doubtful; see the notes after them."], "values": [{"quantity": "energy to take up the last ligand from its acid", "definition": "[the surface with 2 Me₂amd on its Hf atom and 2 H on its O atoms] + H(Me₂amd) → [the surface with 3 Me₂amd on its Hf atom and 3 H on its O atoms]", "eV": {"r²SCAN+rVV10": -1.03, "HSE06-D3(BJ)": -1.02, "rev-vdW-DF2": -0.98, "RPBE": -0.22, "ωB97M-V": -1.07}, "agreement": "The 4 methods with dispersion agree on the sign, and span 0.09 eV, or 9% of r²SCAN+rVV10's value. RPBE, without dispersion, has the same sign as r²SCAN+rVV10."}], "notes": ["In the search for the surface with 2 Me₂amd on its Hf atom and 2 H on its O atoms, the learned potential met a form 0.94 eV below its own lowest, in which a ligand was no longer bonded to the reacting atom, and which DFT didn't calculate. That form was passed over, so the state may be metastable.", "With 2 Me₂amd, 1 of the surface's own O has changed site. That state's energy includes this, on which the methods can differ much.", "With 3 Me₂amd, the Hf atom has moved 3.0 Å from its site, and is already partly removed."], "states": {"about": "All of these are r²SCAN+rVV10's, unless a key names another method. An atom's number is its place in the cell, and a bonded neighbour is any atom within about 1.3 times the sum of the covalent radii. A slab's gap and edges are those of the whole thin slab at its k-points, surface states and underside included, so they aren't the material's own. The dipole is the whole cell's, and is positive where its positive end is on top. Numbers differ from state to state. Positions are those of the reacting atom, its ligands and their bonded neighbours, or of the atoms around a vacancy, with the vacuum along +z.", "each": [{"state": "the starting surface", "formula": "Hf₂₈H₆O₅₉", "bonded_neighbours_Å": {"Hf84": "O68 2.01, O83 2.01, O54 2.02, O81 2.06, O78 2.22"}, "bonds_that_tie_it_to_the_surface_Å": {"Hf84": [2.01, 2.01, 2.02, 2.06, 2.22]}, "bader_charges_e": {"Hf84": 2.67}, "gap_eV": {"r²SCAN+rVV10": 4.29, "HSE06-D3(BJ)": 5.35}, "band_edges_from_the_vacuum_eV": {"r²SCAN+rVV10": {"highest_filled": -7.09, "lowest_empty": -2.8}, "HSE06-D3(BJ)": {"highest_filled": -7.79, "lowest_empty": -2.43}}, "dipole_e_Å": -0.37}, {"state": "the surface with 2 Me₂amd on its Hf atom and 2 H on its O atoms", "formula": "Hf₂₈C₈H₂₆N₄O₅₉", "other_starts_relaxed_by_dft_lie_higher_by_eV": [0.01, 0.02, 0.06, 0.19], "bonded_neighbours_Å": {"Hf84": "O78 1.99, O83 2.00, O68 2.03, O54 2.17, N98 2.31, N114 2.33", "H109": "O51 0.96", "H125": "O82 0.96"}, "bonds_that_tie_it_to_the_surface_Å": {"Hf84": [1.99, 2.0, 2.03, 2.17]}, "ligands'_bonds_to_metal_atoms_Å": ["Me₂amd: N94–Hf55 2.23, N98–Hf55 2.67, N98–Hf84 2.31", "Me₂amd: N110–Hf62 2.29, N114–Hf84 2.33"], "rise_from_its_starting_place_Å": 0.3, "bader_charges_e": {"Hf84": 2.63, "N94": -1.35, "N98": -1.31, "N110": -1.31, "N114": -1.27, "sum over the ligands": -1.31}, "gap_eV": {"r²SCAN+rVV10": 3.56, "HSE06-D3(BJ)": 4.49}, "dipole_e_Å": 0.93}, {"state": "the surface with 3 Me₂amd on its Hf atom and 3 H on its O atoms", "formula": "Hf₂₈C₁₂H₃₆N₆O₅₉", "other_starts_relaxed_by_dft_lie_higher_by_eV": [0.07, 0.3, 0.3, 0.34, 0.41, 0.76], "bonded_neighbours_Å": {"Hf84": "O78 2.07, O81 2.13, N127 2.25, N101 2.26, N131 2.28, N116 2.30, N97 2.31, N112 2.63, C129 2.64, C99 2.74", "H94": "O68 0.97", "H95": "O82 0.96", "H96": "O83 0.97"}, "bonds_that_tie_it_to_the_surface_Å": {"Hf84": [2.07, 2.13]}, "ligands'_bonds_to_metal_atoms_Å": ["Me₂amd: N97–Hf84 2.31, N101–Hf84 2.26", "Me₂amd: N112–Hf84 2.63, N116–Hf79 2.41, N116–Hf84 2.30", "Me₂amd: N127–Hf84 2.25, C129–Hf84 2.64, N131–Hf84 2.28"], "rise_from_its_starting_place_Å": 2.45, "bader_charges_e": {"Hf84": 2.65, "N97": -1.33, "N101": -1.33, "N112": -1.3, "N116": -1.32, "N127": -1.32, "N131": -1.3, "sum over the ligands": -1.95}, "gap_eV": {"r²SCAN+rVV10": 3.35, "HSE06-D3(BJ)": 3.98}, "band_edges_from_the_vacuum_eV": {"r²SCAN+rVV10": {"highest_filled": -4.11, "lowest_empty": -0.76}, "HSE06-D3(BJ)": {"highest_filled": -4.63, "lowest_empty": -0.65}}, "dipole_e_Å": 0.93}, {"state": "H(Me₂amd)", "formula": "C₄H₁₀N₂", "other_starts_relaxed_by_dft_lie_higher_by_eV": [0.05], "bonded_neighbours_Å": {"H1": "N2 1.00"}, "bader_charges_e": {"H1": 0.39, "N6": -1.24}}]}, "notes_on_the_results": {"doubts": ["In the surface with 3 Me₂amd on its Hf atom and 3 H on its O atoms the ligands come within 2.6 Å of their periodic images, so its energy is that of a crowded layer."]}, "run_times": ["r²SCAN+rVV10 relaxation in our DFT code, with the learned potential PET-MAD choosing the steps, 13 runs (93 to 141 atoms): 36 to 317 s each on 16 vCPUs (AMD EPYC, AMD EPYC 9755, AMD EPYC 9R45, Intel Xeon).", "r²SCAN+rVV10 single point in our DFT code, with a search for lower electronic states, 13 runs (93 to 141 atoms): 109 to 328 s each on 16 vCPUs (AMD EPYC, AMD EPYC 9755, Intel Xeon).", "search for low forms with the learned potential PET-MAD and D3(BJ), 7 runs (96 to 141 atoms): 1,393 to 4,608 s each on 16 vCPUs (AMD EPYC, Intel Xeon).", "search for low forms with the learned potential PET-MAD and D3(BJ) (93 atoms): 1,671 s on 32 vCPUs (AMD EPYC).", "rev-vdW-DF2 single point in our DFT code, with a search for lower electronic states, 3 runs (93 to 141 atoms): 45 to 84 s each on 16 vCPUs (AMD EPYC).", "RPBE single point in our DFT code, with a search for lower electronic states, 3 runs (93 to 141 atoms): 38 to 73 s each on 16 vCPUs (AMD EPYC, Intel Xeon).", "HSE06-D3(BJ) single point in our DFT code, with a search for lower electronic states (93 atoms): 17 s on one H200.", "ωB97M-V single point in our DFT code, with a search for lower electronic states (93 atoms): 49 s on one H200.", "HSE06-D3(BJ) single point in our DFT code, with a search for lower electronic states, 2 runs (125 to 141 atoms): 583 to 898 s each on 16 vCPUs (AMD EPYC, Intel Xeon).", "ωB97M-V single point in our DFT code, with a search for lower electronic states, 2 runs (125 to 141 atoms): 1,818 to 2,992 s each on 16 vCPUs (AMD EPYC, AMD EPYC 9755).", "search for a molecule's low forms with the learned potential OrbMol-v2 (16 atoms): 80 s on 8 vCPUs (AMD EPYC).", "r²SCAN+rVV10 relaxation of a molecule in our DFT code, with the learned potential OrbMol-v2 choosing the steps, 2 runs (16 atoms): 28 to 30 s each on 16 vCPUs (AMD EPYC).", "r²SCAN+rVV10 single point of a molecule in our DFT code, with a search for lower electronic states, 2 runs (16 atoms): 45 to 47 s each on 8 vCPUs (AMD EPYC).", "rev-vdW-DF2 single point of a molecule in our DFT code, with a search for lower electronic states (16 atoms): 47 s on 8 vCPUs (AMD EPYC).", "RPBE single point of a molecule in our DFT code, with a search for lower electronic states (16 atoms): 29 s on 8 vCPUs (AMD EPYC).", "HSE06-D3(BJ) single point of a molecule in our DFT code, with a search for lower electronic states (16 atoms): 27 s on 16 vCPUs (AMD EPYC).", "ωB97M-V single point of a molecule in our DFT code, with a search for lower electronic states (16 atoms): 129 s on 16 vCPUs (AMD EPYC)."]}